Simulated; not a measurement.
{"formula": "La4CuIn12", "space_group": "Im-3m", "property": "plasma frequency and Fermi velocity", "method": {"name": "r²SCAN", "program": "The DFT code and BoltzTraP2 26.3.1", "known_error": "In our tests on 28 metals, its plasma frequencies missed the measured ones by 13% in the median and were mostly too high, most of all in the magnets Fe and FeSn, at 1.7 and 2.6 times the measured."}, "notes": ["BoltzTraP2 interpolated the bands from 2360 irreducible k-points. The sums over the Fermi surface are at 300 K, without spin–orbit coupling. The plasma frequency is Drude's, unscreened. All electrons are taken to have one mean free path λ, which isn't calculated. Correlations that make electrons heavier are left out."], "values": {"plasma_frequency_eV": 3.7, "rms_fermi_velocity_1e5_m_per_s": 5.24, "resistivity_times_mean_free_path_1e-16_ohm_m2": 21.2}, "structure": {"cell": {"a": 9.595}, "sites": [["La", "8c", 0.25, 0.25, 0.25], ["Cu", "2a", 0, 0, 0], ["In", "12d", 0.25, 0, 0.5], ["In", "12e", 0.283, 0, 0]], "relaxed_in": "r²SCAN", "starting_structure": "a calculated one from the Alexandria database"}, "ground_state": {"method": "r²SCAN", "program": "dft", "energy_above_hull_meV_per_atom": 22, "magnetic_order": "none"}, "notes_on_the_results": {"notes": ["On their own k-mesh, these sums have 0.50 states per eV and atom at the Fermi level."]}, "run_times": {"this_property": ["r²SCAN single point with band energies (17 atoms, 5×5×5 k-mesh, bands at 16 k-points): 24 s on 4 vCPUs (AMD EPYC).", "r²SCAN single point with band energies, 13 runs (17 atoms, 5×5×5 k-mesh): from 11 s (bands at 29 k-points) to 2.4 min (bands at 1,180 k-points) on 16 vCPUs (AMD EPYC), summing to 13 min.", "BoltzTraP2, band interpolation and Boltzmann transport, 7 runs (17 atoms, 7 bands): from 4 s (16 irreducible k-points) to 80 s (2,360 irreducible k-points) on 4 vCPUs (AMD EPYC), summing to 2.1 min.", "Together these used 3.7 vCPU-hours."]}}